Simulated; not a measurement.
{"formula": "MgSnO3", "space_group": "I4/mcm", "property": "surface energy and band edges", "of": {"face": "(1 0 1)", "terminations": ["Sn, with O at 0.73 Å beneath it as cut", "O, with MgO at 0.40 Å beneath it as cut"]}, "method": {"name": "r²SCAN on a slab", "program": "dft"}, "notes": ["The cut breaks 11.4 Sn–O (1.95 to 2.06 Å) and 7.6 Mg–O (2.32 Å) bonds per nm², besides 7.6 Mg–O (2.75 Å) contacts, for the two new faces together.", "The slab's two sides differ, so its energy and stress are their means, and any pair of numbers is in the order of the terminations.", "The slab is bare and stoichiometric. A learned potential (PET-OMat) chose its cut.", "The values leave out spin–orbit coupling.", "The remaining notes are on the crystal's structure and ground state.", "The gap of an oxide of Zn, Cd, In or tetravalent Sn in r²SCAN is often half the real one."], "caution": "Some of these results are doubtful; see the notes after them.", "structure": {"cell": {"a": 5.491, "c": 7.815}, "sites": [["Mg", "4b", 0, 0.5, 0.25], ["Sn", "4c", 0, 0, 0], ["O", "4a", 0, 0, 0.25], ["O", "8h", 0.1615, 0.6615, 0]], "relaxed_in": "r²SCAN", "starting_structure": "a guess, made by putting other elements into another crystal's structure, and relaxing or resizing it with learned potentials", "slab": {"atoms": 50, "thickness_A": 22.5, "surface_cell": {"a": 5.49, "b": 5.51, "gamma": 119.9}}}, "values": {"mean_surface_energy_J_per_m2": null, "ionisation_energy_eV": null, "electron_affinity_eV": null}, "ground_state": {"method": "r²SCAN", "program": "dft", "energy_above_hull_meV_per_atom": 369, "magnetic_order": "none"}, "notes_on_the_results": {"notes": ["As cut, the slab has an electric field inside, from a polar cut or from charge that passes between its sides, and it wasn't relaxed. Another termination of this face needn't have one. Such a field tilts a slab's levels, and makes its energy depend on its thickness. So its figures are unreliable, and none is given as a value.", "The remaining notes are on the crystal's structure and ground state.", "Another structure of this formula, one from the Materials Project in space group R-3, lies 360 meV per atom below the crystal."], "on_the_method": {"known_error": "None applies, since it gives no value."}}, "run_times": {"this_property": ["The learned potential PET-OMat, first guess at the structure, which DFT may not use (10 atoms): 11 s on 4 vCPUs (AMD EPYC).", "The learned potential PET-OMat, screening and relaxations of candidate slabs, 3 runs (at most 128 atoms): from 2.1 min (1 face) to 11 min (12 faces) on 16 vCPUs (AMD EPYC), summing to 17 min.", "r²SCAN relaxation in a fixed cell, 7 runs (cell with vacuum): from 24 s (40 atoms, 9 k-points, 6 steps) to 2.3 min (160 atoms, 4 k-points, 11 steps) on 16 vCPUs (AMD EPYC), summing to 6.9 min.", "r²SCAN single point, 13 runs: from 8 s (20 atoms, 88 k-points) to 6.5 min (100 atoms, 60 k-points, cell with vacuum) on 16 vCPUs (AMD EPYC), summing to 16 min.", "r²SCAN single point, 6 runs: from 7 s (10 atoms, 108 k-points) to 83 s (10 atoms, 1,500 k-points) on 4 vCPUs (AMD EPYC), summing to 2.9 min.", "r²SCAN single point with band energies, 3 runs (cell with vacuum): from 46 s (60 atoms, 12 k-points, bands at 29 k-points) to 2.8 min (160 atoms, 6 k-points, bands at 14 k-points) on 16 vCPUs (AMD EPYC), summing to 5.3 min.", "r²SCAN single point with band energies (10 atoms, 75 k-points, bands at 1 k-point): 9 s on 4 vCPUs (AMD EPYC).", "HSE06 single point with band energies (10 atoms, 75 k-points, bands at 1 k-point): 10 s on 16 vCPUs (AMD EPYC).", "Together these used 12 vCPU-hours.", "These runs were for 6 cuts of its faces together."]}}